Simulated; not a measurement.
{"formula": "CaMoO4", "space_group": "I4_1/a", "property": "pair of antisites", "of": {"defect": "Ca and Mo on each other's sites", "ends_as": "another defect, in which an exchanged atom lies far from the site that it was given", "charge": 0}, "method": {"name": "r²SCAN supercell, relaxed in a fixed cell", "program": "dft", "known_error": "It wasn't checked against measurement; in seven tests a larger cell changed it by up to 0.34 eV, and may change it by more where the two atoms aren't neighbours or leave their sites."}, "notes": ["Two nearby atoms of unlike elements, from among Ca and Mo, were exchanged in a supercell of 60 atoms that repeats every 10.0 Å, and all atoms were relaxed in the fixed cell.", "Only the neutral defect was calculated, though in a crystal with a gap a charged one may cost less.", "The remaining notes are on the crystal's structure and ground state.", "In a wide-gap oxide of Ti, V, Nb, Ta, Mo or W, the gap in r²SCAN is typically 0 to 15% below the measured edge of absorption, by our tests."], "caution": "Some of these results are doubtful; see the notes after them.", "values": {"energy_to_exchange_two_nearby_atoms_eV": 5.68}, "structure": {"origin_choice": 2, "cell": {"a": 5.226, "c": 11.383}, "sites": [["Ca", "4a", 0, 0.25, 0.125], ["Mo", "4b", 0, 0.25, 0.625], ["O", "16f", 0.1506, 0.0075, 0.7097]], "relaxed_in": "r²SCAN", "starting_structure": "a measured one from the Crystallography Open Database"}, "ground_state": {"method": "r²SCAN", "program": "dft", "energy_above_hull_meV_per_atom": 0, "magnetic_order": "none"}, "notes_on_the_results": {"notes": ["The cheapest pair is Ca–Mo (3.70 Å), whose exchange takes 5.68 eV.", "The exchanged Mo ends 1.1 Å from the site that it was given, so the energy is that of what the swap turns into, and not of a plain pair of antisites. The distances that shorten by 0.4 Å or more, to under 3.6 Å, are 3 Mo–O from 2.46 to 1.77 Å, 1 Mo–O from 2.91 to 1.79 Å, 1 Mo–O from 2.46 to 1.92 Å, 3 Mo–O from 2.91 to 2.03 Å, 1 Ca–Mo from 3.70 to 3.29 Å, 4 Ca–Mo from 3.86 to 3.32 Å and 12 more, which may include new bonds. Besides, 2 Mo and 5 O move by 0.6 to 1.1 Å.", "The crystal's gap in r²SCAN is 3.80 eV, and the swap leaves 2.0 electrons in it, about 0.4 eV above the valence band, and 6.0 empty states in it, about 3.1 eV above the valence band (from 2.9 to 3.3 eV in this cell). Further empty levels lie down to about 0.3 eV under the conduction band, and further filled levels lie up to about 0.2 eV above the valence band.", "A learned potential (PET-OMat) gave DFT its first guesses. It also pushed the atoms around this pair to look for other minima, and the lowest that it reached in that way led DFT to a higher form. Also relaxed: Ca–Mo (3.86 Å), 0.58 eV higher; Ca–Mo (3.70 Å) from a pushed guess, 1.02 eV higher.", "The remaining notes are on the crystal's structure and ground state.", "Learned potentials relaxed some other structures of this formula and put them higher, and DFT didn't calculate them, so one may still be lower."]}, "run_times": {"this_property": ["The learned potential PET-OMat, relaxations of a supercell with an antisite pair (60 atoms, 2 defect positions): 75 s on 16 vCPUs (Intel Xeon).", "r²SCAN relaxation in a fixed cell, 4 runs (60 atoms, 2×2×2 k-mesh): from 1.7 min (7 steps) to 2.8 min (15 steps) on 16 vCPUs (AMD EPYC), summing to 8.5 min.", "r²SCAN single point, 7 runs (60 atoms): from 33 s (3×3×3 k-mesh) to 65 s (2×2×2 k-mesh, spin-polarised) on 16 vCPUs (AMD EPYC), summing to 5.5 min.", "r²SCAN single point, 2 runs (12 atoms): 4 s (40 k-points) and 7 s (135 k-points) on 4 vCPUs.", "Together these used 4.1 vCPU-hours.", "Its runs, timed or not, include those on the perfect crystal."]}}